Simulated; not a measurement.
{"formula": "ScCoSn", "space_group": "P4/nmm", "property": "magnetic ground state among collinear orders", "method": {"name": "r²SCAN", "program": "dft", "known_error": "On metals of V to Ni other than oxides and halides in our tests, it told rightly whether a magnet has a net moment or is an antiferromagnet in 82 of 96, made strong magnets' net moments 14% too large on average, and gave moments to 13 of 22 that have no magnetic order. Its competing phases and elements may have used any of our builds. Put on one zero, their energies agreed within 0.13 meV per atom in nine of ten, but about one magnetic run in fifty ended in another state."}, "notes": ["The moments are spins alone, and a site's is that within a sphere whose radius is about 0.4 of its atom's shortest bond.", "The values with spin–orbit coupling rest on a further run, with no atom moved and the spins started along c. All the others leave it out.", "r²SCAN puts the magnetic metals Cr, Fe and Co too low in energy beside many of their compounds, so one that has been made can seem unstable, most of all where that element is among its competing phases.", "Plain r²SCAN's moments in the antiferromagnetic metals that we tested were about right where the measured ones are large, but 1 to 2 μB too high where those are about 2 μB or less. Plain r²SCAN also gives moments, small or large, to many metals that have no magnetic order."], "caution": "Some of these results are doubtful; see the notes after them.", "structure": {"origin_choice": 2, "cell": {"a": 4.263, "c": 6.36}, "sites": [["Sc", "2c", 0.25, 0.25, 0.2721], ["Co", "2a", 0.75, 0.25, 0], ["Sn", "2c", 0.25, 0.25, 0.7575]], "relaxed_in": "r²SCAN", "starting_structure": "a calculated one from the Alexandria database"}, "values": {"magnetic_order": "antiferromagnetic", "kind_of_order_is_decided_in_this_method": true, "net_moment_μB_per_formula_unit": 0.0, "site_moments_μB": {"Co": [1.43, -1.43]}, "with_spin_orbit": {"sizes_of_spin_moments_μB": {"Co": 1.41}}, "without_it_on_the_same_k_points": {"sizes_of_spin_moments_μB": {"Co": 1.42}}, "list_of_orders": [{"order": "the ground state's order (spins opposed in half of the Co–Co pairs at 3.04 Å, all at 4.29 Å and all at 6.29 Å)", "energy_meV_per_magnetic_atom": -11.5}, {"order": "spins opposed in none of the Co–Co pairs at 3.04 Å, none at 4.29 Å and all at 6.29 Å", "energy_meV_per_magnetic_atom": -8.6}, {"order": "spins opposed in half of the Co–Co pairs at 3.04 Å, all at 4.29 Å and half at 6.29 Å", "energy_meV_per_magnetic_atom": -8.4}, {"order": "spins opposed in half of the Co–Co pairs at 3.04 Å, all at 4.29 Å and none at 6.29 Å", "energy_meV_per_magnetic_atom": -4.9}, {"order": "parallel spins", "energy_meV_per_magnetic_atom": 0}, {"order": "spins opposed in all of the Co–Co pairs at 3.04 Å, none at 4.29 Å and none at 6.29 Å", "energy_meV_per_magnetic_atom": 53}]}, "ground_state": {"method": "r²SCAN", "program": "dft", "energy_above_hull_meV_per_atom": 15}, "notes_on_the_results": {"notes": ["By their coarse meshes of k-points, the list's energies can be several meV off.", "Spins are opposed in half of the Co–Co pairs at 3.01 Å and in all at 4.26 Å. The spins form alternating (111) layers, 2.7 Å apart.", "This is the lowest state found from ten collinear starts. The list's distances and energies, per Co, are from rougher runs with fewer k-points, on the structure relaxed from parallel spins. With the two compared states relaxed and with the full k-points, this state lies 24 meV per Co below parallel spins. The list leaves out further states, from +16.2 up.", "In its magnetic order, a distortion strains the crystal by up to 0.9%, which is averaged out in the structure that is given."]}}